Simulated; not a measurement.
{"formula": "C26H36Al2Cl6N2", "space_group": "P-1", "property": "orbital make-up of the electronic states", "method": {"name": "r²SCAN+rVV10, with Löwdin's projections of the states", "program": "our DFT code", "known_error": "In our tests on 61 crystals, our DFT code and VASP agreed within 0.05 eV on a centre and 1 point on a share nine times in ten, but another choice of orbitals often changes a share by 10 to 60% of itself, and typically moves a centre by 0.1 eV, or by 0.3 for an early metal's d and 0.7 for a metal's p."}, "notes": ["Our DFT code projects the states on free atoms' orbitals, made orthogonal by Löwdin's method, and our own script averages over energy, so counts and shares are approximate.", "A shell's centre is the mean energy of the middle 80% of its filled states, over all its element's atoms, and its marks are the means around their 10% and 90% points. Its count includes its share of the bonds, so a formally empty shell has one too.", "Energies are from the valence-band top, and states are counted down to −12 eV. A shell may have gaps between its marks, so its centre is a mean and needn't be a level. Weight in a distant band can pull a mark far out, and the centre too.", "The shares of the highest filled and the lowest empty state are means over any states that are degenerate with them. Those within 0.3 eV can differ, since a flatter band nearby can outweigh that state.", "The rest of the states lies in shells that aren't named, such as most elements' outer s, or in no orbital, as between the atoms."], "caution": "Some of these results are doubtful; see the notes after them.", "values": {"filled_shells": {"N 2p": {"electrons_per_atom": 3.4, "centre_eV": -5.87, "lower_mark_eV": -9.7, "upper_mark_eV": -2.6}, "H 1s": {"electrons_per_atom": 0.7, "centre_eV": -4.9, "lower_mark_eV": -10.8, "upper_mark_eV": -2.1}, "Al 3p": {"electrons_per_atom": 0.8, "centre_eV": -3.32, "lower_mark_eV": -6.2, "upper_mark_eV": -1.8}, "C 2p": {"electrons_per_atom": 3.0, "centre_eV": -4.22, "lower_mark_eV": -8.8, "upper_mark_eV": -1.1}, "Cl 3p": {"electrons_per_atom": 5.5, "centre_eV": -2.15, "lower_mark_eV": -3.9, "upper_mark_eV": -1.3}}, "shares_within_0.3_eV_of_the_valence_band_top_percent": {"C 2p": 92, "Cl 3p": 4, "H 1s": 2, "N 2p": 1, "the rest": 1}, "shares_within_0.3_eV_of_the_conduction_band_bottom_percent": {"N 2p": 48, "C 2p": 45, "Cl 3p": 2, "H 1s": 1, "Al 3p": 1, "the rest": 3}, "shares_of_the_highest_filled_state_percent": {"C 2p": 95, "H 1s": 2, "Cl 3p": 2, "the rest": 1}, "shares_of_the_lowest_empty_state_percent": {"N 2p": 48, "C 2p": 45, "Cl 3p": 2, "H 1s": 1, "Al 3p": 1, "the rest": 3}}, "structure": {"cell": {"a": 8.235, "b": 9.214, "c": 10.799, "alpha": 80.97, "beta": 78.59, "gamma": 65.95}, "sites": [["N", "2i", 0.1136, 0.0456, 0.349], ["H", "2i", 0.0546, 0.3755, 0.6755], ["H", "2i", 0.0375, 0.297, 0.5431], ["H", "2i", 0.0133, 0.6741, 0.7106], ["H", "2i", 0.0717, 0.5687, 0.934], ["H", "2i", 0.0828, 0.2138, 0.8817], ["H", "2i", 0.134, 0.5232, 0.4048], ["H", "2i", 0.1743, 0.0122, 0.5284], ["H", "2i", 0.1623, 0.4213, 0.8245], ["H", "2i", 0.1916, 0.6026, 0.1197], ["H", "2i", 0.2306, 0.7512, 0.3395], ["H", "2i", 0.3053, 0.4884, 0.8768], ["H", "2i", 0.2677, 0.6948, 0.547], ["H", "2i", 0.3, 0.9619, 0.9638], ["H", "2i", 0.2977, 0.494, 0.5959], ["H", "2i", 0.3307, 0.7064, 0.8977], ["H", "2i", 0.358, 0.516, 0.219], ["H", "2i", 0.3488, 0.6896, 0.1177], ["H", "2i", 0.4194, 0.5831, 0.6533], ["Al", "2i", 0.3413, 0.0726, 0.2724], ["C", "2i", -0.0013, 0.0404, 0.2658], ["C", "2i", 0.0162, 0.8921, 0.2334], ["C", "2i", 0.0404, 0.6408, 0.3732], ["C", "2i", 0.0798, 0.0149, 0.4696], ["C", "2i", 0.093, 0.103, 0.8521], ["C", "2i", 0.122, 0.813, 0.7815], ["C", "2i", 0.1401, 0.6565, 0.7409], ["C", "2i", 0.1438, 0.7318, 0.285], ["C", "2i", 0.1714, 0.5268, 0.8508], ["C", "2i", 0.2157, 0.9606, 0.899], ["C", "2i", 0.2315, 0.817, 0.8626], ["C", "2i", 0.2678, 0.6298, 0.1783], ["C", "2i", 0.2895, 0.6041, 0.6275], ["Cl", "2i", 0.3017, 0.2061, 0.095], ["Cl", "2i", 0.3892, 0.1907, 0.406], ["Cl", "2i", 0.4823, 0.1695, 0.7364]], "relaxed_in": "r²SCAN+rVV10", "starting_structure": "a measured one from the Crystallography Open Database"}, "ground_state": {"method": "r²SCAN+rVV10", "program": "our DFT code", "energy_above_hull_meV_per_atom": 120, "magnetic_order": "none"}, "notes_on_the_results": {"notes": ["What a shell has below the lowest energy that is counted, as in the 2s bands of N, O and F, is left out, so its count can be short. That limit may run through a band here, so the marks and centres of H 1s may depend on it.", "The remaining notes are on the crystal's structure and ground state.", "Its volume ends 6% smaller than in the measured structure from which it began. The calculation leaves out thermal and zero-point expansion.", "In our tests on crystals of molecules, so narrow a gap in r²SCAN+rVV10 was typically 25 to 40% narrower than HSE06's, which may itself be too narrow."]}, "run_times": {"this_property": ["Our DFT code, r²SCAN+rVV10 single point with density of states (72 atoms, 36 k-points, 336-point k-mesh for the density of states): 2.6 min on 16 vCPUs (AMD EPYC)."]}}